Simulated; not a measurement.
{"series": "Capture at the (+3/+2) level of Si_i in silicon, alone and with a neighbouring defect", "what_changes": "the neighbour", "about": "These values are gathered from the members' own records, and the series may have further members that aren't given here. A pair of members is compared in the methods that have both. The methods disagree on it if two put it in opposite orders, each by more than any stated margin, and it's otherwise too close to tell if one is within that margin. Signs are counted likewise. A percentage is null where the mean size is within the margin. Agreement between methods doesn't show that they're right.", "quantities": [{"quantity": "the level above the valence band, in eV", "methods_and_checks": ["DFT, in supercells of 120 to 224 sites, with the screened hybrid HSE06, r²SCAN with 1/ε∞ of exact exchange (DD-r²SCAN), the middle-range hybrid HISS and plain r²SCAN. Each has its own band edges and its own curves, along the line between the two charges' minima. A small v is a vacancy. HSE06's levels passed their lab check, missing 55 measured ones, mostly in Si, Ge and GaN, by 0.13 eV on average (10% of the gap), while HISS's and r²SCAN's failed it. HSE06's differences within a host missed by 0.14 eV, nearly their own mean size, its only three in oxides were about 0.4 eV too shallow, and no gate oxide or silicon nitride was checked."], "members": [{"member": "As_Si–Si_i", "note": "+2 is never the stable charge. Its own record has further notes. It's outside the gap in r²SCAN.", "HSE06": 0.25, "DD-r²SCAN": 0.16, "HISS": 0.38, "r²SCAN": -0.02}, {"member": "Sb_Si–Si_i", "note": "Its own record has further notes.", "HSE06": 0.29, "DD-r²SCAN": 0.21, "HISS": 0.42, "r²SCAN": 0.03}, {"member": "Bi_Si–Si_i", "note": "+2 is never the stable charge. Its own record has further notes.", "HSE06": 0.33, "DD-r²SCAN": 0.25, "HISS": 0.45, "r²SCAN": 0.06}], "agreement": {"margin": 0.03, "all methods": {"on_each_member's_sign": {"agree": 1, "disagree": 0, "too_close_to_tell": 2}, "on_each_pair's_order": {"agree": 2, "disagree": 0, "too_close_to_tell": 1}}, "DD-r²SCAN against HSE06": {"on_each_member's_sign": {"agree": 3, "disagree": 0}, "on_each_pair's_order": {"agree": 3, "disagree": 0}, "mean_difference": -0.0833, "mean_absolute_difference_as_percent_of_the_mean_size": 28.7, "mean_absolute_difference_in_changes_between_members_as_percent_of_their_mean_size": 12.5}, "HISS against HSE06": {"on_each_member's_sign": {"agree": 3, "disagree": 0}, "on_each_pair's_order": {"agree": 2, "disagree": 0, "too_close_to_tell": 1}, "mean_difference": 0.127, "mean_absolute_difference_as_percent_of_the_mean_size": 43.7, "mean_absolute_difference_in_changes_between_members_as_percent_of_their_mean_size": 12.5}, "r²SCAN against HSE06": {"on_each_member's_sign": {"agree": 1, "disagree": 0, "too_close_to_tell": 2}, "on_each_pair's_order": {"agree": 2, "disagree": 0, "too_close_to_tell": 1}, "mean_difference": -0.267, "mean_absolute_difference_as_percent_of_the_mean_size": 92.0, "mean_absolute_difference_in_changes_between_members_as_percent_of_their_mean_size": 12.5}}}, {"quantity": "the mean of the two charges' relaxation energies, in eV", "methods_and_checks": ["DFT, in supercells of 120 to 224 sites, with the screened hybrid HSE06, r²SCAN with 1/ε∞ of exact exchange (DD-r²SCAN), the middle-range hybrid HISS and plain r²SCAN. Each has its own band edges and its own curves, along the line between the two charges' minima. A small v is a vacancy. These missed their lab check: 20 in HSE06, mostly in GaN, were too large by 0.17 eV on average (53% of their mean), as an offset and not a factor, though changes within a host were good to 28%."], "members": [{"member": "As_Si–Si_i", "note": "+2 is never the stable charge. Its own record has further notes.", "HSE06": 0.28, "DD-r²SCAN": 0.31, "HISS": 0.34, "r²SCAN": 0.27}, {"member": "Sb_Si–Si_i", "note": "Its own record has further notes.", "HSE06": 0.26, "DD-r²SCAN": 0.3, "HISS": 0.32, "r²SCAN": 0.27}, {"member": "Bi_Si–Si_i", "note": "+2 is never the stable charge. Its own record has further notes.", "HSE06": 0.25, "DD-r²SCAN": 0.28, "HISS": 0.31, "r²SCAN": 0.22}], "agreement": {"margin": 0.03, "all methods": {"on_each_member's_sign": {"agree": 3, "disagree": 0}, "on_each_pair's_order": {"agree": 0, "disagree": 0, "too_close_to_tell": 3}}, "DD-r²SCAN against HSE06": {"on_each_member's_sign": {"agree": 3, "disagree": 0}, "on_each_pair's_order": {"agree": 0, "disagree": 0, "too_close_to_tell": 3}, "mean_difference": 0.0333, "mean_absolute_difference_as_percent_of_the_mean_size": 12.7, "mean_absolute_difference_in_changes_between_members_as_percent_of_their_mean_size": null}, "HISS against HSE06": {"on_each_member's_sign": {"agree": 3, "disagree": 0}, "on_each_pair's_order": {"agree": 0, "disagree": 0, "too_close_to_tell": 3}, "mean_difference": 0.06, "mean_absolute_difference_as_percent_of_the_mean_size": 22.8, "mean_absolute_difference_in_changes_between_members_as_percent_of_their_mean_size": null}, "r²SCAN against HSE06": {"on_each_member's_sign": {"agree": 3, "disagree": 0}, "on_each_pair's_order": {"agree": 0, "disagree": 0, "too_close_to_tell": 3}, "mean_difference": -0.01, "mean_absolute_difference_as_percent_of_the_mean_size": 6.3, "mean_absolute_difference_in_changes_between_members_as_percent_of_their_mean_size": null}}}, {"quantity": "the classical barrier to capturing a hole, in eV, where the level is in the gap and the curves give one under 2.5", "methods_and_checks": ["DFT, in supercells of 120 to 224 sites, with the screened hybrid HSE06, r²SCAN with 1/ε∞ of exact exchange (DD-r²SCAN), the middle-range hybrid HISS and plain r²SCAN. Each has its own band edges and its own curves, along the line between the two charges' minima. A small v is a vacancy. These missed their lab check: half of 16 in HSE06 were 0.12 to 2.3 eV where the measured activation energy is under 0.09, so a high one doesn't show that the real capture is slow."], "members": [{"member": "As_Si–Si_i", "note": "+2 is never the stable charge. Its own record has further notes.", "HSE06": 0.01, "DD-r²SCAN": 0.03, "HISS": 0.0}, {"member": "Sb_Si–Si_i", "note": "Its own record has further notes.", "HSE06": 0.0, "DD-r²SCAN": 0.02, "HISS": 0.0, "r²SCAN": 0.06}, {"member": "Bi_Si–Si_i", "note": "+2 is never the stable charge. Its own record has further notes.", "HSE06": 0.0, "DD-r²SCAN": 0.01, "HISS": 0.0, "r²SCAN": 0.05}], "agreement": {"margin": 0.03, "all methods": {"on_each_member's_sign": {"agree": 0, "disagree": 0, "too_close_to_tell": 3}, "on_each_pair's_order": {"agree": 0, "disagree": 0, "too_close_to_tell": 3}}, "DD-r²SCAN against HSE06": {"on_each_member's_sign": {"agree": 0, "disagree": 0, "too_close_to_tell": 3}, "on_each_pair's_order": {"agree": 0, "disagree": 0, "too_close_to_tell": 3}, "mean_difference": 0.0167, "mean_absolute_difference_as_percent_of_the_mean_size": null, "mean_absolute_difference_in_changes_between_members_as_percent_of_their_mean_size": null}, "HISS against HSE06": {"on_each_member's_sign": {"agree": 0, "disagree": 0, "too_close_to_tell": 3}, "on_each_pair's_order": {"agree": 0, "disagree": 0, "too_close_to_tell": 3}, "mean_difference": -0.00333, "mean_absolute_difference_as_percent_of_the_mean_size": null, "mean_absolute_difference_in_changes_between_members_as_percent_of_their_mean_size": null}, "r²SCAN against HSE06": {"on_each_member's_sign": {"agree": 0, "disagree": 0, "too_close_to_tell": 2}, "on_each_pair's_order": {"agree": 0, "disagree": 0, "too_close_to_tell": 1}, "mean_difference": 0.055, "mean_absolute_difference_as_percent_of_the_mean_size": null, "mean_absolute_difference_in_changes_between_members_as_percent_of_their_mean_size": null}}}]}